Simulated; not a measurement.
{"series": "O (between the sites) paired with another guest in W", "what_changes": "the other guest", "about": "These values are gathered from the members' own records, and the series may have further members that aren't given here. A pair of members is compared in the methods that have both. The methods disagree on it if two put it in opposite orders, each by more than any stated margin, and it's otherwise too close to tell if one is within that margin. Signs are counted likewise. A percentage is null where the mean size is within the margin. Agreement between methods doesn't show that they're right.", "quantities": [{"quantity": "the greatest binding energy among the forms calculated, positive where the two attract, in eV", "methods_and_checks": ["Plane-wave PAW DFT in VASP 6.6.1, at 0 K and with no zero-point energy, in one periodic supercell of the ideal crystal. The learned potential PET-MAD proposed starts, and r²SCAN relaxed them. PBEsol and RPBE are single points on those structures, scaled to each one's own volume, and might themselves prefer others. All three share r²SCAN's corrections for a denser k-mesh and for elastic images. Against five measured pairs of substitutional metals in Cu and Ag, r²SCAN's mean error is 0.03 eV (29%), and it missed our mark on their differences, so close members may be out of order. It binds six measured pairs with interstitial guests in Nb and Ta 8 to 80% too weakly, which met our mark for two interstitials, and missed it for an interstitial with a substitutional guest. Compounds haven't been checked. In three tests in Al and Cu, a larger cell moved r²SCAN's values by 0.001 to 0.08 eV (2 to 60%)."], "members": [{"member": "Al (in place of W)", "note": "r²SCAN's are 1.76 Å apart. Its own record lists doubts.", "r²SCAN": 1.541, "PBEsol": 1.308, "RPBE": 1.282}, {"member": "C (between the sites)", "note": "r²SCAN's are 2.51 Å apart. Its own record lists doubts.", "r²SCAN": 0.615, "PBEsol": 0.508, "RPBE": 0.537}, {"member": "O (between the sites)", "note": "r²SCAN's are 2.26 Å apart. Its own record lists doubts.", "r²SCAN": 1.414, "PBEsol": 1.252, "RPBE": 1.267}], "agreement": {"margin": 0.02, "all methods": {"on_each_member's_sign": {"agree": 3, "disagree": 0}, "on_each_pair's_order": {"agree": 2, "disagree": 0, "too_close_to_tell": 1}}, "PBEsol against r²SCAN": {"on_each_member's_sign": {"agree": 3, "disagree": 0}, "on_each_pair's_order": {"agree": 3, "disagree": 0}, "mean_difference": -0.167, "mean_absolute_difference_as_percent_of_the_mean_size": 14.1, "mean_absolute_difference_in_changes_between_members_as_percent_of_their_mean_size": 13.6}, "RPBE against r²SCAN": {"on_each_member's_sign": {"agree": 3, "disagree": 0}, "on_each_pair's_order": {"agree": 2, "disagree": 0, "too_close_to_tell": 1}, "mean_difference": -0.161, "mean_absolute_difference_as_percent_of_the_mean_size": 13.6, "mean_absolute_difference_in_changes_between_members_as_percent_of_their_mean_size": 19.5}}}, {"quantity": "the binding energy of the closest form calculated (r²SCAN's lowest of any within 0.15 Å of the least distance), positive where the two attract, in eV", "methods_and_checks": ["Plane-wave PAW DFT in VASP 6.6.1, at 0 K and with no zero-point energy, in one periodic supercell of the ideal crystal. The learned potential PET-MAD proposed starts, and r²SCAN relaxed them. PBEsol and RPBE are single points on those structures, scaled to each one's own volume, and might themselves prefer others. All three share r²SCAN's corrections for a denser k-mesh and for elastic images. Against five measured pairs of substitutional metals in Cu and Ag, r²SCAN's mean error is 0.03 eV (29%), and it missed our mark on their differences, so close members may be out of order. It binds six measured pairs with interstitial guests in Nb and Ta 8 to 80% too weakly, which met our mark for two interstitials, and missed it for an interstitial with a substitutional guest. Compounds haven't been checked. In three tests in Al and Cu, a larger cell moved r²SCAN's values by 0.001 to 0.08 eV (2 to 60%)."], "members": [{"member": "Al (in place of W)", "note": "r²SCAN's are 1.76 Å apart. Its own record lists doubts.", "r²SCAN": 1.541, "PBEsol": 1.308, "RPBE": 1.282}, {"member": "C (between the sites)", "note": "r²SCAN's are 2.24 Å apart. Its own record lists doubts.", "r²SCAN": -0.661, "PBEsol": -0.722, "RPBE": -0.677}, {"member": "O (between the sites)", "note": "r²SCAN's are 2.26 Å apart. Its own record lists doubts.", "r²SCAN": 1.414, "PBEsol": 1.252, "RPBE": 1.267}], "agreement": {"margin": 0.02, "all methods": {"on_each_member's_sign": {"agree": 3, "disagree": 0}, "on_each_pair's_order": {"agree": 2, "disagree": 0, "too_close_to_tell": 1}}, "PBEsol against r²SCAN": {"on_each_member's_sign": {"agree": 3, "disagree": 0}, "on_each_pair's_order": {"agree": 3, "disagree": 0}, "mean_difference": -0.152, "mean_absolute_difference_as_percent_of_the_mean_size": 12.6, "mean_absolute_difference_in_changes_between_members_as_percent_of_their_mean_size": 7.8}, "RPBE against r²SCAN": {"on_each_member's_sign": {"agree": 3, "disagree": 0}, "on_each_pair's_order": {"agree": 2, "disagree": 0, "too_close_to_tell": 1}, "mean_difference": -0.141, "mean_absolute_difference_as_percent_of_the_mean_size": 11.7, "mean_absolute_difference_in_changes_between_members_as_percent_of_their_mean_size": 11.0}}}]}